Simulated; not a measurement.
{"formula": "LiCd3", "space_group": "P6_3/mmc", "property": "optical response and colour of a metal", "method": {"name": "r²SCAN", "program": "dft", "known_error": "In our tests on 21 metals, its reflectance near 633 nm missed the measured one by 4 percentage points in the median, but by 19 to 28 in copper, TiN and AuAl₂, and in an earlier test by 38 in VN."}, "notes": ["The spectrum is that of independent particles, without local fields or spin–orbit coupling. The free electrons' damping isn't calculated, but taken as 0.1 eV. The transitions between bands are smeared by 0.1 eV, and their lifetimes, which would smooth peaks and dips, are left out.", "A reflectance is a flat surface's at normal incidence, and the colour is that of its mirror reflection in daylight. They and ε are means over polarisations. The film is free-standing and has that mean ε, and the sunlight is AM1.5G. The sphere is far smaller than the wavelength, and a value for a range is a mean over photon energy. The dip is the lowest clear local minimum from 390 to 750 nm, and its place is only rough.", "The lowest plasmon is taken as the first energy at which ε₁ rises through zero with an ε₂ under 2, or under 5 if that zero is sharp. The strongest peak of energy loss can lie far higher. Over 8 eV ε₁ often grazes zero, so the plasmon can be many eV wide, and another zero could have counted. Its energy hasn't been tested against measurement."], "values": {"unscreened_plasma_energy_of_free_electrons_eV": 7.08, "least_unscreened_plasma_energy_over_polarisations_eV": 6.86, "polarisation_of_plasmon_and_onset": "none, as they are those of the mean ε", "lowest_plasmon_eV": 8.46, "interband_onset_eV": null, "reflectance_percent": {"450 nm": 78, "550 nm": 83, "633 nm": 84, "650 nm": 84}, "permittivity_at_633_nm": {"ε1": -33, "ε2": 21}, "dip_in_reflectance": {"wavelength_nm": 460, "reflectance_percent": 78}, "interband_ε2": {"0.5 eV": 51, "0.75 eV": 32, "1 eV": 40, "1.25 eV": 39, "1.5 eV": 45, "2 eV": 18, "3 eV": 7.3, "5 eV": 1.7}, "plasmonic_quality_−ε1/ε2_at_633_nm": 1.6, "colour_CIELAB": {"L*": 93, "a*": -1, "b*": 3, "C*": 3}, "sunlight_absorbed_by_an_opaque_piece_percent": 20, "daylight_through_a_10_nm_film_percent": 19, "width_of_hyperbolic_range_eV": 0.0, "absorption_of_a_small_sphere_in_water_um2_per_um3": {"400 to 700 nm": 8.5, "700 to 1350 nm": 2.6}, "mean_interband_ε2_from_800_to_2500_nm": 40}, "structure": {"cell": {"a": 6.117, "c": 4.834}, "sites": [["Li", "2c", "1/3", "2/3", 0.25], ["Cd", "6h", 0.8305, 0.661, 0.25]], "relaxed_in": "r²SCAN", "starting_structure": "a calculated one from the Materials Project"}, "ground_state": {"method": "r²SCAN", "program": "dft", "energy_above_hull_meV_per_atom": 0, "magnetic_order": "none"}, "notes_on_the_results": {"notes": ["The free electrons' plasma energy is 7.08 eV (7.2 across c and 6.9 along c). With the transitions between bands, the lowest plasmon lies at 8.46 eV, where the mean ε₁ rises through zero and ε₂, with the free electrons' part, is 0.31.", "Up to 8 eV, the mean ε₂ of the transitions between bands has a local peak of 46 at 1.6 eV. It is already over 1 at 0.3 eV, the lowest energy that is looked at, so no onset is given. A clear window, in which it stays under 1 just above the plasmon, is looked for only where the plasmon lies under 5 eV.", "The absorption of a small sphere of it in water has no strong, clear peak between 0.5 and 5 eV, but rises to 284 μm² per μm³ by 5 eV. The sphere's plasmon needs ε₁ near −3.5 and a small ε₂."]}, "run_times": {"this_property": ["r²SCAN single point with independent-particle optics (8 atoms, 441 k-points, 110 bands, k·p interpolation between the k-points): 88 s on 4 vCPUs (Intel Xeon)."]}}